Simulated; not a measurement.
{"formula": "Mg3HfCo8", "space_group": "R3m", "property": "orbital make-up of the electronic states", "method": {"name": "r²SCAN, with Löwdin's projections of the states", "program": "our DFT code", "known_error": "In our tests on 61 crystals, our DFT code and VASP agreed within 0.05 eV on a centre and 1 point on a share nine times in ten, but another choice of orbitals often changes a share by 10 to 60% of itself, and typically moves a centre by 0.1 eV, or by 0.3 for an early metal's d and 0.7 for a metal's p."}, "notes": ["Our DFT code projects the states on free atoms' orbitals, made orthogonal by Löwdin's method, and our own script averages over energy, so counts and shares are approximate.", "A shell's centre is the mean energy of the middle 80% of its filled states, over all its element's atoms, and its marks are the means around their 10% and 90% points. Its count includes its share of the bonds, so a formally empty shell has one too.", "Energies are from the Fermi level, and states are counted down to −12 eV, or −17 for Hf 5d. A shell may have gaps between its marks, so its centre is a mean and needn't be a level. Weight in a distant band can pull a mark far out, and the centre too.", "Densities of states are of both spins, and are converged to about 5%, except beside narrow peaks and in dips. Those at the Fermi level are averaged over about 0.1 eV, so beside a steep edge they take in its tail.", "The rest of the states lies in shells that aren't named, such as most elements' outer s, or in no orbital, as between the atoms. Most metals' empty p shells aren't projected on, so their neighbours' counts and shares take in part of that weight.", "These states are calculated without spin–orbit coupling, which would split Hf 5d.", "The remaining notes are on the crystal's structure and ground state.", "r²SCAN puts the magnetic metals Cr, Fe and Co too low in energy beside many of their compounds, so one that has been made can seem unstable, most of all where that element is among its competing phases.", "r²SCAN can give a metal moments that are too large, or that the real one lacks, and can choose the wrong order."], "values": {"filled_shells": {"Hf 5d": {"electrons_per_atom": 3.4, "centre_eV": -2.71, "lower_mark_eV": -5.0, "upper_mark_eV": -0.7}, "Co 3d": {"electrons_per_atom": 7.8, "centre_eV": -2.73, "lower_mark_eV": -4.5, "upper_mark_eV": -1.0}}, "states_at_the_fermi_level_per_eV_per_atom": 0.85, "mean_states_per_eV_per_atom_in_ranges_from_the_fermi_level": {"−1.5 to 0 eV": 0.8, "−0.3 to 0 eV": 0.68, "0 to 0.3 eV": 0.99, "0 to 1.5 eV": 0.91}, "shares_at_the_fermi_level_percent": {"Co 3d": 80, "Hf 5d": 6, "the rest": 15}, "states_at_the_fermi_level_per_eV_per_atom_of_its_element": {"Hf 5d": 0.57, "Co 3d": 1.01}}, "structure": {"cell": {"a": 4.847, "c": 23.604}, "sites": [["Mg", "3a", 0, 0, 0], ["Mg", "3a", 0, 0, 0.1232], ["Mg", "3a", 0, 0, 0.4948], ["Hf", "3a", 0, 0, 0.622], ["Co", "3a", 0, 0, 0.3103], ["Co", "3a", 0, 0, 0.8091], ["Co", "9b", 0.1668, 0.8332, 0.8934], ["Co", "9b", 0.1668, 0.8332, 0.3927]], "relaxed_in": "r²SCAN", "starting_structure": "a guess, made by putting other elements into a known structure and scaling its cell"}, "ground_state": {"method": "r²SCAN", "program": "our DFT code", "energy_above_hull_meV_per_atom": 12, "magnetic_order": "ferromagnetic"}, "notes_on_the_results": {"notes": ["Within 1.5 eV of the Fermi level the density of states, per eV and atom and averaged over about 0.1 eV, is highest (1.43) at +0.75 eV. It stays above half of that from +0.58 to +1.43 eV. Within 1.5 eV of the Fermi level it is lowest (0.57) at the upper end of that range."]}, "run_times": {"this_property": ["Our DFT code, r²SCAN single point with density of states (12 atoms, 9×9×9 k-mesh, 16×16×16 k-mesh for the density of states, spin-polarised): 7.3 min on 16 vCPUs (Intel Xeon)."]}}